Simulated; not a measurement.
{"formula": "SrIrIn3Ga", "space_group": "Pmma", "property": "Bader charges", "method": {"name": "r²SCAN, with Bader's analysis of the density", "program": "our DFT code", "known_error": "In our tests on over 100 crystals, our DFT code's and VASP's mean charges of an element differed by 0.01 e in the median, and by about 0.3 e at most, in perchlorates, where our DFT code's match a calculation with all the electrons."}, "notes": ["Sites are numbered by element in the order of the structure's list, and are given only where an element's atoms differ by 0.05 e or more.", "A Bader charge is not an oxidation state: in a salt it's usually smaller, and in an alloy it also counts how the atoms share the space.", "Our own script averages the atoms' charges, and gives any maximum of the density on a bond between two like atoms of a non-metal or metalloid to those atoms.", "Electrons between the atoms, as in an electride, count as an atom's unless the density has a maximum there.", "The values leave out spin–orbit coupling."], "values": {"mean_charges_e": {"Sr": 1.34, "Ir": -1.47, "In": -0.05, "Ga": 0.28}, "charges_of_unlike_sites_e": {"In1": 0.03, "In2": -0.09}, "mean_basin_volumes_Å3": {"Sr": 19.8, "Ir": 25.0, "In": 25.1, "Ga": 16.9}}, "structure": {"cell": {"a": 8.246, "b": 4.381, "c": 7.586}, "sites": [["Sr", "2e", 0.25, 0, 0.3976], ["Ir", "2e", 0.25, 0, 0.8317], ["In", "2f", 0.25, 0.5, 0.0691], ["In", "4j", 0.0632, 0.5, 0.6998], ["Ga", "2a", 0, 0, 0]], "relaxed_in": "r²SCAN", "starting_structure": "a calculated one from the Open Quantum Materials Database"}, "ground_state": {"method": "r²SCAN", "program": "our DFT code", "energy_above_hull_meV_per_atom": 0, "magnetic_order": "none"}, "run_times": {"this_property": ["Our DFT code, r²SCAN single point with Bader charges (12 atoms, 320 k-points): 17 s on 16 vCPUs (AMD EPYC)."]}}